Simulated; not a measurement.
{"material": "amorphous SiO₂/largely crystalline HfO₂ with an oxide layer of 50% Ba and 50% Nb", "family": "dipole layers between amorphous silica and largely crystalline hafnia", "design": {"dopant": "Ba", "codopant": "Nb", "share": 50}, "added_cations_1e14_per_cm2": {"Ba": 3.63, "Nb": 3.63}, "method": "Learned potentials made this structure. NEP89 quenched the two films, and PET-MAD relaxed them, and then, with every mass set to 25 u, melted the middle of the stack at 5000 K, held it at 3200 K for 4.5 ps, cooled it to 1400 K in 9 ps and then to 100 K, and relaxed it. r²SCAN at 500 eV (PAW, Γ point, dipole correction) then relaxed it for up to 12 steps, towards 0.12 eV/Å. Atoms tagged 0 stayed where the potentials put them, and those tagged 2 moved as one body. The undoped stacks' and crystalline oxides' values were calculated beforehand in the DFT code, with the same PAW files. A threshold shift is the vacuum step of a blank, which is the same stack with a layer of HfO₂, less this stack's.", "check_against_measurements": "This method missed its check: for six elements, differences between mean shifts were 0.32 V off, where 0.25 was allowed and predicting no change gives 0.44. That supports a large change's direction, and not its size. The other quantities are unchecked. No measured shift was compared for Ba. No measured shift was compared for Nb.", "limits": "There is no silicon channel, gate metal or fixed charge, and the layer was put at the interface by hand. The potentials have no explicit long-range electrostatics. PET-MAD's energies favour large dipoles more than r²SCAN's do, so it probably exaggerates differences between layers. The slab's free faces can set its gap. The melt's height is fixed by an assumed volume for each oxide, which the added thickness mostly repeats.", "note": "This is one small glass. Its step scatters from glass to glass by 0.6 to 1.2 V, depending on the layer, so only the mean of many is a prediction. A state's shares are as the DFT code divides it among the atoms, and another division would give other shares.", "zero_of_the_shifts": "The blank only adds HfO₂ to HfO₂, which should shift nothing, yet its vacuum step lies 0.26 ± 0.05 V from that of the stack with no layer, for an unknown cause. So the zero of these shifts is unsure by about that much, and those from the blank were mostly more negative than the measured ones.", "threshold_shift_of_all_cells_V": {"mean": -0.804, "standard_error": 0.074, "cells": 128, "mean_from_the_stack_with_no_layer": -0.539}, "r2SCAN": {"vacuum_step_hafnia_less_silica_eV": -1.739, "slab_gap_eV": 3.148, "highest_filled_state_shares": {"Si": 0.04, "O": 0.94, "Hf": 0.0, "Nb": 0.0, "Ba": 0.02}, "lowest_empty_state_shares": {"Si": 0.0, "O": 0.33, "Hf": 0.04, "Nb": 0.62, "Ba": 0.01}, "threshold_shift_V": 0.213, "largest_force_left_eV_per_angstrom": 0.103, "dopants": {"Ba": {"effective_coordination_number": 5.21, "oxygen_bond_angstrom": 2.696, "share_of_its_oxygens_on_Si": 0.68, "share_of_its_oxygens_on_Hf": 0.41}, "Nb": {"effective_coordination_number": 5.0, "oxygen_bond_angstrom": 1.945, "share_of_its_oxygens_on_Si": 0.27, "share_of_its_oxygens_on_Hf": 0.73}}, "Si_O_Si_bridges": 41, "oxygens_on_one_Si": 14, "O_O_bonds": 0}, "structure_from_the_learned_potentials": {"cell_angstrom": [10.5, 10.5, 30.0], "elements": "Si Si O O Si O Si O Si Si O O O O O O Si O O Si O O Si O O O O O Si O O O O Si O O Si Si O O Si O Si Si O O Si Si O O O O O O Si O O O O O O O Si O O Si O Si Si O O Si O O O Hf Hf O Hf Hf O Hf Hf O O O O O O Hf O O O O O O O O O Hf Hf O O O Hf Hf O O O Hf O O O O Hf O Hf O O Hf Hf O Hf Hf Hf Hf O O O O O Hf O Hf O O O O O Hf O O O Hf Nb O O Ba O Nb O O O Ba O Nb Ba O O O O Ba O O Nb O", "tags": "1010111100011110001000011011000000011001111000111010100111000110000100011122122211121221221112212221211211121222212111221211212111222211212111221111111111111111111111", "positions_angstrom": [[0.025, 5.259, 11.029], [3.743, 7.962, 6.333], [8.548, 0.158, 15.629], [6.683, 7.696, 8.228], [4.462, 4.156, 17.028], [1.336, 7.938, 9.59], [5.346, 8.098, 11.315], [2.682, 5.582, 9.314], [7.82, 4.75, 7.386], [2.595, 2.684, 7.662], [5.491, 1.182, 6.499], [3.247, 0.215, 13.333], [3.491, 5.386, 12.735], [3.578, 2.836, 16.698], [5.754, 9.442, 10.415], [7.615, 5.301, 8.904], [2.109, 6.927, 8.642], [10.08, 1.79, 8.498], [3.75, 7.558, 11.135], [6.416, 6.373, 9.112], [4.412, 10.348, 8.461], [3.906, 3.559, 7.981], [4.159, 0.345, 6.925], [6.208, 6.851, 10.631], [0.503, 10.425, 12.965], [9.396, 4.462, 7.222], [2.137, 7.816, 13.23], [2.152, 0.102, 10.977], [6.806, 7.455, 6.616], [1.114, 6.364, 7.51], [6.284, 1.548, 8.995], [2.072, 2.208, 9.098], [2.573, 7.153, 5.48], [4.028, 4.717, 9.102], [5.128, 5.672, 8.449], [0.281, 4.018, 9.973], [10.226, 8.022, 9.708], [6.64, 1.864, 7.43], [7.368, 5.939, 6.36], [1.378, 6.026, 11.564], [8.992, 9.031, 15.531], [9.857, 4.63, 12.343], [0.574, 10.497, 11.353], [9.496, 8.738, 6.688], [3.752, 9.564, 6.033], [1.523, 3.654, 6.989], [3.207, 0.991, 11.874], [0.525, 2.44, 9.639], [4.372, 4.121, 10.579], [0.493, 5.216, 5.293], [5.106, 3.358, 13.166], [6.892, 3.44, 7.153], [2.475, 8.357, 15.771], [9.544, 8.254, 8.249], [1.056, 6.641, 5.918], [9.741, 6.596, 10.372], [10.123, 9.367, 10.655], [0.089, 1.547, 10.965], [3.296, 7.754, 7.897], [2.926, 1.389, 6.771], [8.011, 1.134, 7.033], [0.033, 8.939, 14.999], [2.736, 6.756, 12.136], [10.473, 7.84, 5.735], [5.292, 7.533, 6.0], [9.605, 1.288, 7.004], [10.063, 10.273, 6.623], [5.307, 0.354, 9.719], [0.107, 3.94, 6.285], [7.954, 8.522, 6.146], [10.096, 2.412, 5.896], [3.996, 3.878, 12.164], [5.753, 7.906, 19.135], [6.842, 10.036, 18.222], [1.935, 4.074, 22.89], [8.654, 0.573, 24.272], [2.321, 7.029, 17.244], [4.653, 7.579, 22.697], [3.408, 0.575, 24.282], [6.068, 2.325, 23.172], [3.449, 2.806, 20.666], [7.645, 7.879, 18.502], [7.35, 4.236, 17.769], [9.905, 4.077, 22.686], [10.345, 1.045, 18.066], [9.904, 0.576, 22.69], [4.704, 2.328, 24.648], [0.812, 2.827, 16.14], [4.653, 0.579, 22.694], [0.821, 5.825, 23.172], [0.628, 5.596, 21.047], [3.68, 5.571, 16.84], [6.016, 2.239, 21.102], [9.902, 7.576, 22.687], [1.934, 7.577, 22.892], [0.583, 2.594, 21.007], [9.952, 2.328, 24.646], [7.512, 9.326, 24.696], [7.511, 5.821, 24.701], [2.071, 1.586, 17.393], [6.068, 9.325, 23.174], [8.747, 7.216, 19.947], [7.275, 4.193, 19.873], [2.261, 2.326, 24.707], [5.21, 4.076, 20.532], [6.894, 0.509, 20.256], [9.573, 4.218, 18.839], [2.262, 9.326, 24.706], [1.96, 0.81, 19.424], [3.406, 7.575, 24.284], [7.183, 0.575, 22.88], [4.654, 4.083, 22.696], [1.933, 0.575, 22.894], [6.316, 9.43, 21.154], [0.821, 2.325, 23.175], [4.956, 0.481, 19.438], [9.035, 3.754, 20.707], [8.917, 4.137, 16.314], [9.953, 9.322, 24.646], [8.657, 7.572, 24.273], [1.984, 4.089, 20.33], [7.51, 2.323, 24.695], [10.459, 0.682, 20.22], [4.397, 7.416, 20.519], [0.82, 9.324, 23.175], [0.082, 7.475, 20.41], [7.184, 4.075, 22.882], [3.637, 0.254, 17.209], [8.791, 10.163, 19.514], [0.538, 9.385, 21.003], [7.18, 7.573, 22.888], [3.406, 4.075, 24.283], [9.952, 5.823, 24.643], [8.656, 4.073, 24.271], [1.694, 0.509, 15.572], [3.404, 5.564, 20.252], [4.703, 5.826, 24.658], [3.418, 9.139, 20.947], [2.26, 5.826, 24.703], [3.528, 0.575, 20.75], [7.389, 6.194, 17.542], [5.781, 5.925, 21.13], [4.705, 9.328, 24.652], [6.066, 5.823, 23.179], [4.801, 9.449, 17.882], [4.55, 1.094, 10.969], [3.478, 8.129, 18.468], [5.83, 6.748, 14.752], [8.662, 1.864, 20.591], [1.816, 9.568, 14.433], [2.807, 2.609, 12.174], [7.639, 2.032, 17.742], [0.814, 5.751, 16.396], [0.028, 2.383, 13.7], [1.613, 3.552, 18.456], [8.576, 0.464, 17.585], [5.231, 1.593, 14.86], [5.471, 8.814, 16.357], [5.889, 4.07, 16.207], [5.164, 4.067, 18.512], [0.976, 7.208, 18.706], [10.27, 6.514, 14.036], [5.637, 8.248, 12.849], [8.195, 7.912, 14.755], [0.095, 4.207, 17.149], [8.965, 8.812, 17.172]]}, "structure_after_r2SCAN": {"cell_angstrom": [10.5, 10.5, 30.0], "elements": "Si Si O O Si O Si O Si Si O O O O O O Si O O Si O O Si O O O O O Si O O O O Si O O Si Si O O Si O Si Si O O Si Si O O O O O O Si O O O O O O O Si O O Si O Si Si O O Si O O O Hf Hf O Hf Hf O Hf Hf O O O O O O Hf O O O O O O O O O Hf Hf O O O Hf Hf O O O Hf O O O O Hf O Hf O O Hf Hf O Hf Hf Hf Hf O O O O O Hf O Hf O O O O O Hf O O O Hf Nb O O Ba O Nb O O O Ba O Nb Ba O O O O Ba O O Nb O", "tags": "1010111100011110001000011011000000011001111000111010100111000110000100011122122211121221221112212221211211121222212111221211212111222211212111221111111111111111111111", "positions_angstrom": [[0.034, 5.296, 11.01], [3.743, 7.962, 6.333], [9.15, 0.56, 15.363], [6.683, 7.696, 8.228], [4.978, 4.471, 16.703], [1.346, 7.956, 9.576], [5.355, 8.122, 11.255], [2.679, 5.576, 9.309], [7.82, 4.75, 7.386], [2.595, 2.684, 7.662], [5.491, 1.182, 6.499], [3.414, 0.3, 13.17], [3.511, 5.39, 12.68], [4.077, 3.163, 16.403], [5.791, 9.464, 10.374], [7.615, 5.301, 8.904], [2.109, 6.927, 8.642], [10.08, 1.79, 8.498], [3.787, 7.545, 11.054], [6.416, 6.373, 9.112], [4.412, 10.348, 8.461], [3.906, 3.559, 7.981], [4.159, 0.345, 6.925], [6.248, 6.872, 10.631], [0.634, 10.485, 12.933], [9.396, 4.462, 7.222], [2.23, 7.868, 13.159], [2.185, 0.149, 10.893], [6.806, 7.455, 6.616], [1.114, 6.364, 7.51], [6.284, 1.548, 8.995], [2.072, 2.208, 9.098], [2.573, 7.153, 5.48], [4.028, 4.717, 9.102], [5.128, 5.672, 8.449], [0.28, 4.047, 9.952], [10.238, 8.056, 9.704], [6.64, 1.864, 7.43], [7.368, 5.939, 6.36], [1.398, 6.06, 11.539], [9.429, 9.404, 15.317], [9.862, 4.699, 12.328], [0.62, 10.544, 11.326], [9.496, 8.738, 6.688], [3.752, 9.564, 6.033], [1.523, 3.654, 6.989], [3.234, 1.087, 11.739], [0.524, 2.47, 9.625], [4.427, 4.134, 10.549], [0.493, 5.216, 5.293], [5.142, 3.321, 13.06], [6.892, 3.44, 7.153], [3.118, 8.642, 15.518], [9.544, 8.254, 8.249], [1.056, 6.641, 5.918], [9.75, 6.638, 10.371], [10.156, 9.41, 10.646], [0.114, 1.589, 10.959], [3.296, 7.754, 7.897], [2.926, 1.389, 6.771], [8.011, 1.134, 7.033], [0.471, 9.014, 15.004], [2.784, 6.769, 12.092], [10.473, 7.84, 5.735], [5.292, 7.533, 6.0], [9.605, 1.288, 7.004], [10.063, 10.273, 6.623], [5.33, 0.36, 9.685], [0.107, 3.94, 6.285], [7.954, 8.522, 6.146], [10.096, 2.412, 5.896], [4.022, 3.901, 12.12], [6.267, 8.375, 18.882], [7.371, 10.478, 17.996], [2.48, 4.58, 22.566], [9.199, 1.079, 23.948], [2.849, 7.359, 16.976], [5.198, 8.085, 22.373], [3.953, 1.081, 23.958], [6.614, 2.831, 22.848], [3.968, 3.287, 20.372], [8.138, 8.276, 18.276], [7.857, 4.64, 17.43], [10.45, 4.584, 22.362], [10.848, 1.534, 17.82], [10.449, 1.082, 22.366], [5.249, 2.835, 24.324], [1.322, 3.186, 15.824], [5.198, 1.085, 22.37], [1.366, 6.331, 22.848], [1.19, 6.103, 20.729], [4.204, 5.899, 16.552], [6.535, 2.732, 20.786], [10.448, 8.083, 22.363], [2.479, 8.083, 22.568], [1.114, 3.091, 20.702], [10.497, 2.834, 24.322], [8.057, 9.832, 24.372], [8.056, 6.327, 24.377], [2.53, 1.941, 17.093], [6.614, 9.831, 22.85], [9.278, 7.609, 19.678], [7.78, 4.67, 19.538], [2.806, 2.832, 24.384], [5.731, 4.555, 20.198], [7.429, 1.018, 19.94], [10.078, 4.641, 18.518], [2.807, 9.832, 24.383], [2.477, 1.277, 19.156], [3.951, 8.082, 23.96], [7.728, 1.081, 22.556], [5.199, 4.589, 22.372], [2.478, 1.082, 22.57], [6.865, 9.944, 20.835], [1.366, 2.831, 22.852], [5.478, 0.995, 19.106], [9.531, 4.261, 20.388], [9.427, 4.562, 15.974], [10.498, 9.828, 24.322], [9.202, 8.078, 23.949], [2.502, 4.55, 20.011], [8.055, 2.829, 24.371], [10.99, 1.176, 19.954], [4.887, 7.862, 20.213], [1.365, 9.831, 22.851], [0.612, 7.963, 20.103], [7.729, 4.582, 22.558], [4.103, 0.626, 16.942], [9.339, 10.641, 19.255], [1.086, 9.871, 20.698], [7.725, 8.079, 22.564], [3.951, 4.581, 23.959], [10.497, 6.329, 24.319], [9.202, 4.579, 23.947], [2.019, 0.686, 15.459], [3.933, 6.011, 19.904], [5.248, 6.332, 24.334], [3.986, 9.632, 20.582], [2.805, 6.332, 24.379], [4.072, 1.078, 20.442], [7.859, 6.625, 17.26], [6.306, 6.41, 20.805], [5.25, 9.834, 24.329], [6.611, 6.329, 22.856], [5.311, 9.888, 17.66], [4.584, 1.164, 10.878], [4.037, 8.468, 18.163], [6.188, 7.131, 14.734], [9.186, 2.373, 20.307], [2.139, 9.72, 14.298], [2.798, 2.671, 12.064], [8.161, 2.447, 17.482], [1.333, 6.121, 16.135], [0.063, 2.511, 13.639], [2.122, 3.994, 18.15], [9.104, 0.878, 17.336], [5.482, 1.543, 14.65], [6.014, 9.392, 16.101], [6.411, 4.461, 15.891], [5.677, 4.4, 18.192], [1.486, 7.691, 18.405], [10.351, 6.669, 13.92], [5.614, 8.367, 12.782], [8.506, 8.416, 14.52], [0.62, 4.569, 16.84], [9.38, 9.24, 16.96]]}, "run_times": ["melt and quench of 2 cells with the learned potential PET-MAD, 64 runs (166 atoms): 2,887 to 5,037 s each on 4 vCPUs (AMD EPYC, Intel Xeon).", "r²SCAN relaxation, 128 runs (166 atoms): 111 to 1,310 s each on 16 vCPUs (AMD EPYC, Intel Xeon).", "HSE06 single point, 4 runs (166 atoms): 377 to 458 s each on 16 vCPUs (AMD EPYC)."]}